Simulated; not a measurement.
{"fragment": "CH3Cl", "formula": "CH3Cl", "face": "RhAl(110)", "about": "Part of a network of reactions for the thermal atomic layer deposition of RhAl on itself. The slab was cut from the crystal at rev-vdW-DF2's lattice (a = 2.990 Å), and is 6.4 Å thick, with its lowest 50% of atoms held and Al and Rh outermost. In rev-vdW-DF2 it had the lowest surface energy of 8 endings of 5 low-index faces that aren't polar, each in its smallest cell, at chemical potentials midway between those of the film's equilibria with its two neighbouring solids. In rev-vdW-DF2's tests of this slab with Cl, CO and an adatom, a finer k-mesh than the energies' moved an energy of adsorption by up to 0.04 eV (2.3%), a wider cell (where the site was the same) by 0.009 eV (0.5%), and more held layers by 0.06 eV (3.7%), where the percentages are of those energies' mean size.", "method": "Plane-wave PAW DFT. rev-vdW-DF2 made the structures and vibrations, from starts that learned potentials proposed, and r²SCAN+rVV10, optB88-vdW and RPBE are single points on those structures. optB88-vdW is close kin to rev-vdW-DF2, so their agreement shows little, and RPBE has no dispersion, so it binds large fragments too weakly. A star marks what is adsorbed. Each fragment is alone in its cell on a clean face, where a film that grows is crowded and rough. Energies are electronic, with no zero-point energy unless they say so. The slab is Al32Rh32, with its lowest 32 atoms held, in a cell of 1.01 nm² by 25 Å, with a dipole correction. Its k-mesh is 2×2 shifted for structures and 3×3 for energies, which are extrapolated from a Gaussian smearing of 0.2 eV. Each energy had a search for lower electronic states. rev-vdW-DF2's also tested for a magnet, and the other methods have spin only where it found one. Free molecules and solids were relaxed in rev-vdW-DF2 too, in cells and meshes of their own, and each method has one cutoff for them and the slab. Atoms count as bonded within 1.22 times the sum of their covalent radii plus 0.1 Å, and hollows of different stacking aren't told apart. Wavenumbers are with the slab held still, so by the reduced mass the stretch of a bond to one of its atoms is too low, by up to about half where that atom is much the lighter.", "search": "The learned potential PET-MAD relaxed 40 starts, which were made by docking it at random sites. It then tried 16 changes to the lowest. Another learned potential relaxed 96 more starts. DFT relaxed 5 of the proposed structures.", "known_errors": ["Against 9 binding energies of H, O and small molecules on Ru, Rh and Ir, derived from measurements, the mean absolute error was 0.33 eV (29% of the mean size) in rev-vdW-DF2, 0.49 (43%) in r²SCAN+rVV10, 0.33 (29%) in optB88-vdW and 0.29 (25%) in RPBE. In rev-vdW-DF2, all of them were too strong. RPBE's error is mostly that of NH₃ and two alkanes, which it binds too weakly or not at all. In rev-vdW-DF2, 7 differences between them of over 0.2 eV (0.61 on average) were 25% off, and 100% had the right sign. So rev-vdW-DF2 missed our pass mark (0.2 eV and 25%, with differences under 50% off and 85% right in sign). Trends between faces are barely tested. No measured case had a halogen, a precursor or a large ligand, or was on Mo or a compound.", "A random 75 early fragments were searched again, about three times as hard and from another seed. In rev-vdW-DF2 that found a state over 0.1 eV lower (3% of a mean formation energy) in 6 of them, by at most 0.8 eV. The larger ones among them had had about 50 to 65 starts on PET-MAD, where later ones have 112."], "adsorption_energy_eV": {"reaction": "CH3Cl(g) → CH3Cl*", "rev-vdW-DF2": -0.48, "r²SCAN+rVV10": -0.6, "optB88-vdW": -0.49, "RPBE": 0.09, "range": "0.69 eV, 166% of their mean size (0.12 eV without RPBE)", "signs": "differ, but only by RPBE's"}, "formation_energy_eV": {"reaction": "CH4(g) + HCl(g) → CH3Cl* + H2(g)", "rev-vdW-DF2": 0.37, "r²SCAN+rVV10": 0.34, "optB88-vdW": 0.34, "RPBE": 1.03, "range": "0.69 eV, 133% of their mean size (0.03 eV without RPBE)", "signs": "agree"}, "desorption": {"about": "Whole, by detailed balance with an ideal gas, assuming that every collision sticks with no barrier, on 15 sites a nm². It may react sooner. The adsorbate's atoms vibrate harmonically on a rigid slab, with imaginary modes and those under 50 cm⁻¹ raised to that, which understates the entropy of what is loosely bound.", "°C": [200, 300, 400], "rev-vdW-DF2_zero_point_change_on_adsorbing_eV": 0.02, "free_energy_of_adsorption_at_10_Pa_eV": {"rev-vdW-DF2": [0.61, 0.83, 1.04], "r²SCAN+rVV10": [0.49, 0.7, 0.91], "optB88-vdW": [0.6, 0.81, 1.02]}, "log10_rate_constant_per_s": {"rev-vdW-DF2": [10.6, 11.3, 11.7], "r²SCAN+rVV10": [9.3, 10.2, 10.8], "optB88-vdW": [10.5, 11.2, 11.6], "range": [1.3, 1.1, 0.9]}, "unbound_at_this_structure_or_too_weakly_bound_for_a_rate_in": ["RPBE"]}, "in_rev-vdW-DF2": {"bonded": "Cl to 1 Rh", "bonds_to_the_slab_Å": {"Cl5–Rh(s)": [2.57]}, "own_bonds_Å": {"C1–H2": 1.09, "C1–H3": 1.1, "C1–H4": 1.09, "C1–Cl5": 1.81}, "bader_charge_e": 0.02, "bader_charges_e": {"C1": 0.1, "H2": 0.06, "H3": 0.07, "H4": 0.06, "Cl5": -0.26}, "work_function_eV": {"clean": 5.05, "with_it": 4.31}, "d_band_centre_of_the_bonded_atoms_when_clean_eV": -1.61, "largest_move_of_a_slab_atom_Å": 0.11, "wavenumbers_cm-1": "45 53 64 119 127 162 643 986 987 1311 1405 1415 2962 3065 3084", "poses_and_their_eV_above_it_on_the_structures_mesh": [["Cl to 1 Rh", 0.0], ["Cl to 1 Al", 0.13]], "structure_Å": "C1 0.00 0.00 3.28; H2 0.27 -0.06 4.34; H3 0.00 -0.98 2.79; H4 -0.96 0.51 3.13; Cl5 1.28 1.00 2.48; Rh(s) 1.14 0.86 -0.08"}, "run_times": ["a search for a fragment's poses with the learned potential PET-MAD (69 atoms): 95 s on 16 vCPUs (AMD EPYC).", "relaxations with a learned potential, and not DFT (69 atoms): 11 s on one shared H100.", "rev-vdW-DF2 relaxation of a slab, 6 runs (64 to 69 atoms): 21 to 190 s each on 16 vCPUs (AMD EPYC, Intel Xeon).", "rev-vdW-DF2 single point on a slab, with a search for lower electronic states, 3 runs (64 to 69 atoms): 12 to 296 s each on 16 vCPUs (AMD EPYC, Intel Xeon).", "r²SCAN+rVV10 single point on a slab, with a search for lower electronic states, 2 runs (64 to 69 atoms): 72 to 107 s each on 16 vCPUs (AMD EPYC).", "optB88-vdW single point on a slab, with a search for lower electronic states, 2 runs (64 to 69 atoms): 21 to 36 s each on 16 vCPUs (AMD EPYC).", "RPBE single point on a slab, with a search for lower electronic states, 2 runs (64 to 69 atoms): 18 to 64 s each on 16 vCPUs (AMD EPYC, Intel Xeon).", "rev-vdW-DF2 force constants of an adsorbate by finite differences in the DFT code (69 atoms): 671 s on 16 vCPUs (Intel Xeon)."]}